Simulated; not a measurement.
{"material": "amorphous Sb₁₉Ge₁₈Se₄₅Te₁₈", "nominal_atomic_percent": {"Ge": 18.0, "Sb": 19.0, "Se": 45.0, "Te": 18.0}, "how_its_cells_were_made": "A learned potential (a NEP) cooled 6 melts of about 100 atoms (starting temperature 1200 K) at 0.7 K/ps, under 0.3 GPa, and another, PET-MAD, annealed them. VASP, in r²SCAN+rVV10 without spin, then relaxed each glass's atoms and volume at 0 K. The melts were cooled under a load, which was chosen to bring six trial glasses near their measured densities. So fast a quench leaves more disorder than a real glass has, and the composition may really crystallise or unmix.", "cell": "Number 5 of 6. One cell's values scatter about the glass's.", "atoms_in_the_cell": {"Ge": 18, "Sb": 18, "Se": 44, "Te": 18}, "structure": {"method": "A learned potential's quench, last relaxed in r²SCAN+rVV10 by our DFT code.", "cubic_cell_side_angstrom": 14.516, "positions_angstrom": {"Ge": [[10.53, 2.4, 6.24], [7.63, 6.25, 3.28], [12.74, 4.49, 4.18], [10.67, 8.12, 5.43], [8.59, 1.93, 8.6], [7.31, 8.71, 6.26], [12.99, 14.1, 0.33], [12.45, 2.41, 13.17], [5.85, 7.49, 11.24], [0.44, 11.12, 2.85], [8.58, 14.0, 2.48], [3.58, 6.04, 8.56], [5.81, 11.63, 1.02], [7.91, 10.7, 10.8], [2.64, 9.4, 7.57], [10.4, 8.98, 8.96], [2.27, 7.9, 11.31], [5.28, 0.77, 1.36]], "Sb": [[13.47, 9.58, 10.6], [3.49, 12.52, 6.59], [11.66, 11.92, 4.21], [8.83, 13.01, 7.42], [8.18, 4.38, 11.27], [5.58, 13.79, 9.99], [1.12, 3.52, 6.06], [1.41, 1.03, 12.14], [2.12, 13.08, 0.35], [2.1, 6.99, 3.48], [4.51, 1.53, 4.99], [13.15, 8.65, 6.51], [1.95, 1.07, 9.2], [12.12, 4.54, 11.65], [12.81, 1.26, 8.98], [8.42, 9.73, 2.39], [9.13, 3.97, 0.54], [4.62, 5.6, 5.1]], "Se": [[2.16, 7.18, 6.96], [2.05, 9.77, 9.84], [0.1, 3.17, 8.59], [9.24, 14.35, 9.64], [12.77, 0.24, 12.31], [3.93, 10.16, 1.3], [3.71, 3.61, 3.64], [7.35, 1.51, 2.36], [4.18, 8.5, 12.61], [6.29, 8.12, 3.92], [0.32, 11.2, 0.51], [5.63, 13.63, 14.21], [2.16, 1.0, 5.93], [10.41, 3.48, 8.4], [1.27, 10.96, 6.44], [8.32, 1.45, 6.28], [3.18, 13.01, 9.21], [9.35, 13.19, 0.39], [6.23, 13.68, 7.45], [12.76, 7.55, 9.06], [7.19, 10.11, 14.45], [8.04, 8.38, 11.47], [14.34, 3.91, 12.92], [14.13, 2.58, 4.09], [10.33, 14.37, 3.95], [3.97, 14.31, 3.1], [10.45, 3.8, 4.34], [7.15, 4.6, 4.86], [8.12, 10.65, 8.43], [8.24, 2.54, 13.08], [9.24, 10.1, 5.19], [2.34, 5.66, 10.51], [4.03, 4.01, 7.52], [1.98, 12.99, 12.27], [4.77, 10.31, 7.13], [5.94, 5.32, 12.16], [13.03, 5.58, 2.08], [0.04, 13.88, 8.66], [6.74, 2.86, 9.64], [0.68, 0.65, 0.8], [5.77, 11.5, 11.28], [5.48, 7.46, 8.88], [13.37, 5.61, 6.12], [12.16, 0.71, 6.52]], "Te": [[14.12, 13.29, 3.97], [11.76, 1.97, 1.08], [4.18, 2.88, 0.32], [4.11, 2.01, 12.22], [11.33, 9.58, 12.52], [0.99, 4.71, 2.05], [10.1, 11.86, 11.68], [10.82, 11.35, 1.43], [6.9, 12.09, 3.4], [2.48, 6.66, 0.7], [0.13, 8.06, 12.71], [9.27, 6.93, 7.24], [11.88, 10.97, 7.66], [2.89, 10.44, 3.64], [10.17, 7.05, 3.03], [6.99, 5.92, 0.81], [10.46, 5.95, 13.46], [13.17, 9.31, 3.34]]}}, "density": {"method": "The volume that VASP's r²SCAN+rVV10 gave after the learned potential's quench.", "known_error": "It was about 4% under the measured density in 32 chalcogenide glasses and films.", "g_per_cm3": 5.03}, "thermal_conductivity": {"method": "Calculated by the harmonic theory of Allen and Feldman, in r²SCAN+rVV10 without spin, by our plane-wave PAW DFT code. That relaxed the cell's atoms again at its volume, to 0.003 eV/Å, and found its force constants by perturbation theory, at 300 eV and Γ. They were interpolated to 4×4×4 wavevectors, with the long-ranged forces of the Born charges. A mode's diffusivity sums its couplings to the others by the heat flux, and we gave that sum's delta function a Gaussian's standard deviation of 0.34 meV, which is four spacings of the lower half of the modes. The modes have Bose–Einstein statistics, and the structure is frozen at every temperature. Anharmonicity, the long free paths of sound waves, any electrons' heat and a film's interfaces are left out.", "known_error": "It usually reads low, and it failed its check on changes. For about 35 chalcogenide glasses and films at room temperature, it gave a median of about 0.75 of the measured value, and 0.6 to 1.15 for eight in ten. Most bulk selenides read about 0.7, as did Ge₂Sb₂Te₅, the best-measured film, while one laboratory's films and two Te-rich glasses mostly read high. It followed the changes among bulk Ge–Ga–Se glasses, but among like tellurides it did worse than assuming none. Other temperatures are unchecked, and many such glasses soften or crystallise below 600 K.", "at_300_k_w_per_m_k": 0.143, "along_x_y_and_z_at_300_k_w_per_m_k": [0.165, 0.134, 0.129], "by_temperature_w_per_m_k": {"100 K": 0.132, "150 K": 0.138, "200 K": 0.141, "250 K": 0.142, "300 K": 0.143, "400 K": 0.143, "500 K": 0.144, "600 K": 0.144}}, "dielectric_response": {"method": "Perturbation theory in r²SCAN+rVV10 by our DFT code, on one shifted k-point, with the ions' part from the harmonic modes at Γ. One soft mode can dominate that part in a cell.", "known_error": "These weren't checked against measurements, and defect levels in a quenched cell's gap can inflate them. In 99 chalcogenide cells the electronic constant was a median 6% above that of a method in VASP, and the static one 9%. In this cell, the program warned that the k-points may be too few for this response.", "electronic_dielectric_constant": 11.2, "static_dielectric_constant": 22.7, "mean_born_charges_e": {"Ge": 2.4, "Sb": 2.83, "Se": -1.78, "Te": -0.87}}, "run_times": ["r²SCAN+rVV10 relaxation, perturbation theory with a field and Allen–Feldman sums in our DFT code (98 atoms): 982 s on 16 vCPUs (AMD EPYC)."]}